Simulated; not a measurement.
{"formula": "La4MgFe", "space_group": "Immm", "property": "Bader charges", "method": {"name": "r²SCAN, with Bader's analysis of the density", "program": "our DFT code", "known_error": "In our tests on over 100 crystals, our DFT code's and VASP's mean charges of an element differed by 0.01 e in the median, and by about 0.3 e at most, in perchlorates, where our DFT code's match a calculation with all the electrons."}, "notes": ["Sites are numbered by element in the order of the structure's list, and are given only where an element's atoms differ by 0.05 e or more.", "A Bader charge is not an oxidation state: in a salt it's usually smaller, and in an alloy it also counts how the atoms share the space.", "Our own script averages the atoms' charges, and gives any maximum of the density on a bond between two like atoms of a non-metal or metalloid to those atoms.", "Electrons between the atoms, as in an electride, count as an atom's unless the density has a maximum there.", "The remaining notes are on the crystal's structure and ground state.", "r²SCAN puts the magnetic metals Cr, Fe and Co too low in energy beside many of their compounds, so one that has been made can seem unstable, most of all where that element is among its competing phases.", "r²SCAN can give a metal moments that are too large, or that the real one lacks, and can choose the wrong order."], "caution": "The crystal's structure or ground state is in some doubt; see the notes after the results.", "values": {"mean_charges_e": {"La": 0.53, "Mg": -0.84, "Fe": -1.28}, "charges_of_unlike_sites_e": {"La1": 0.24, "La2": 0.64, "La3": 0.62}, "mean_basin_volumes_Å3": {"La": 32.7, "Mg": 35.3, "Fe": 22.6}}, "structure": {"cell": {"a": 6.172, "b": 7.529, "c": 16.237}, "sites": [["La", "4g", 0, 0.2782, 0], ["La", "4i", 0, 0, 0.1829], ["La", "8l", 0, 0.239, 0.3834], ["Mg", "4j", 0.5, 0, 0.3057], ["Fe", "4e", 0.3096, 0, 0]], "relaxed_in": "r²SCAN", "starting_structure": "a calculated one from the Alexandria database"}, "ground_state": {"method": "r²SCAN", "program": "our DFT code", "energy_above_hull_meV_per_atom": 109, "magnetic_order": "ferromagnetic"}, "notes_on_the_results": {"notes": ["The remaining notes are on the crystal's structure and ground state.", "The crystal's relaxation moved far from the starting structure.", "The crystal's relaxation began in space group C2/m with 12 atoms in the primitive cell, and ended within 0.03 Å of the higher symmetry of space group Immm.", "Another structure of this formula, one built by analogy with a form of La₄MgCo, in space group F-43m, lies 7 meV per atom below the crystal."]}, "run_times": {"this_property": ["Our DFT code, r²SCAN single point with Bader charges (12 atoms, 243 k-points, spin-polarised): 1.8 min on 16 vCPUs (Intel Xeon)."]}}